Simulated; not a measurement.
{"formula": "BaEu2ZnO5", "space_group": "Pnma", "property": "relaxed structure and ground state", "method": {"name": "r²SCAN", "program": "dft", "in_general": "The crystal is relaxed with density functional theory in a plane-wave PAW code, using r²SCAN, a meta-GGA functional, with spin. DFT starts from a learned potential's guess (PET-MAD or PET-OMat) where that lies near the starting structure, and from the starting structure too where the guess goes far. A few collinear magnetic orders are tried wherever a moment survives, and the relaxation keeps the starting symmetry unless such an order lowers it. All this is at 0 K, for perfectly ordered crystals, without zero-point energy, spin–orbit coupling, a Hubbard U or long-range dispersion forces.", "caveats": ["r²SCAN puts Eu's filled 4f levels too high, which narrows the gap of a compound of divalent Eu or closes it, and its volume can be 5% too small. It also binds trivalent Eu too weakly, by about 0.6 eV for each Eu atom beyond its usual error, in our test against measurement."]}, "notes": ["r²SCAN puts Eu's filled 4f levels too high, which narrows the gap of a compound of divalent Eu or closes it, and its volume can be 5% too small. It also binds trivalent Eu too weakly, by about 0.6 eV for each Eu atom beyond its usual error, in our test against measurement."], "caution": "Some of these results are doubtful; see the notes after them.", "structure": {"cell": {"a": 12.522, "b": 5.778, "c": 7.2}, "sites": [["Ba", "4c", 0.0998, 0.25, 0.073], ["Eu", "4c", 0.2092, 0.25, 0.6166], ["Eu", "4c", 0.4263, 0.25, 0.895], ["Zn", "4c", 0.3506, 0.25, 0.3052], ["O", "4c", 0.4017, 0.25, 0.5651], ["O", "8d", 0.0655, 0.5052, 0.6688], ["O", "8d", 0.2253, 0.004, 0.353]], "relaxed_in": "r²SCAN", "starting_structure": "a measured one from the Crystallography Open Database", "before_relaxation": {"space_group": "Pnma", "cell": {"a": 12.536, "b": 5.791, "c": 7.179}, "sites": [["Ba", "4c", 0.0991, 0.25, 0.0762], ["Eu", "4c", 0.2075, 0.25, 0.6182], ["Eu", "4c", 0.4253, 0.25, 0.8977], ["Zn", "4c", 0.3503, 0.25, 0.3092], ["O", "4c", 0.4022, 0.25, 0.5833], ["O", "8d", 0.0632, 0.5052, 0.6662], ["O", "8d", 0.2216, 0.0025, 0.353]]}}, "values": {"volume_Å3_per_atom": 14.47, "density_g_per_cm3": 7.48, "formation_energy_eV_per_atom": -2.753, "cohesive_energy_eV_per_atom": 5.21, "band_gap_eV": 0.25, "least_direct_gap_eV": 0.29, "magnetic_order": "ferromagnetic", "net_spin_moment_μB_per_formula_unit": 12.0, "largest_atomic_spin_moment_μB": 5.98}, "measured": ["Measured at an unlisted temperature: a = 12.536 Å, b = 5.791 Å and c = 7.179 Å (Kaduk et al., Journal of Research of the National Institute of Standards and Technology, 1999; COD 1521348). The relaxed volume is the same. In the measured cell, the relaxed fractional coordinates put every atom within 0.14 Å of its measured place."], "notes_on_the_results": {"notes": ["Relaxed BaEu₂ZnO₅: space group Pnma, 36 atoms in the primitive cell, 14.47 Å³ per atom, 7.48 g/cm³", "Neighbours: Ba has 11 O at 2.67 to 3.29 Å and 1 Zn at 3.24 Å. Eu1 and Eu2 have 7 O at 2.33 to 2.44 Å and 1 Zn at 2.86 to 3.10 Å. Zn has 5 O (1 at 1.98, 2 at 2.02 and 2 at 2.14 Å) and 2 Eu at 2.86 and 3.10 Å [ZnO₅ square pyramid]. O1 has 1 Zn at 1.98 Å, 2 Eu at 2.39 and 2.44 Å and 3 Ba (1 at 2.67 and 2 at 2.89 Å). O2 and O3 have 1 Zn at 2.02 to 2.14 Å, 3 Eu at 2.33 to 2.43 Å and 2 Ba at 2.92 to 3.29 Å. The shortest Eu–Eu distance is 3.38 Å, Ba–Eu 3.56 Å and Ba–Ba 3.96 Å.", "Formation energy: −2.753 eV per atom, from bcc Ba (space group Im-3m), distorted bcc Eu (space group Cmme, antiferromagnetic in r²SCAN), hcp Zn (space group P6_3/mmc) and O₂ molecules.", "A moment of about 6 μB marks Eu as trivalent, or nearly so. The real trivalent ion has no moment in its ground state, since its orbital moment, which is left out here, cancels its spin. r²SCAN also puts its one empty majority-spin 4f level at or just above the Fermi level, which closes any real gap or makes it far too narrow.", "Magnetism: ferromagnetic, with a net moment of 12.00 μB per formula unit (μ₀M = 1.074 T). The pairs that O bridges at over 140° are Eu–O–Eu at 4.73 Å (164°). The moments within atomic spheres, whose radii are about 0.4 of each atom's shortest bond and so grow with it, are Eu1 5.97, Eu2 5.98, O1 −0.04, O2 −0.07, O3 −0.08 μB.", "This is the lowest state found from 52 collinear starts. On the structure relaxed from parallel spins, rougher runs with fewer k-points give the states these energies in meV per Eu, by the share of pairs that are opposed: parallel, 0; all of Eu1–Eu2 at 3.38 Å, half of Eu1–Eu1 at 4.73 Å and all of Eu1–Eu2 at 5.86 Å, +1.1; all of Eu1–Eu2 at 3.38 Å, half of Eu1–Eu1 at 4.73 Å and none of Eu1–Eu2 at 5.86 Å, +1.2; all of Eu1–Eu2 at 3.38 Å, all of Eu1–Eu1 at 4.73 Å and all of Eu1–Eu2 at 5.86 Å, +1.6. With the full k-points, and relaxed only where that promised a gain, the best other state lies 1.1 meV per Eu higher. The list leaves out further states, from +1.3 up.", "Band gap (r²SCAN): 0.25 eV, indirect, from the zone-boundary point k = (0, 0.5, 0) to a point near k = (0, 0.19, 0). Both edges belong to the majority spin. The least direct gap within one spin is 0.29 eV, at a point near k = (0, 0.38, 0). Here k is in the reciprocal axes of the conventional cell."], "on_the_method": {"caveats": ["A moment of about 6 μB marks Eu as trivalent, or nearly so. The real trivalent ion has no moment in its ground state, since its orbital moment, which is left out here, cancels its spin. r²SCAN also puts its one empty majority-spin 4f level at or just above the Fermi level, which closes any real gap or makes it far too narrow."]}}, "run_times": {"this_calculation": ["The learned potential PET-OMat, first guess at the structure, which DFT may not use (36 atoms): 14 s on 4 vCPUs (AMD EPYC).", "r²SCAN single point (36 atoms, 16 k-points, spin-polarised): 56 s on 4 vCPUs (AMD EPYC).", "r²SCAN single point, 59 runs (spin-polarised): from 11 s (36 atoms, 24 k-points, light settings) to 2.0 min (72 atoms, 48 k-points) on 16 vCPUs, summing to 27 min.", "r²SCAN relaxation (36 atoms, 40 k-points, spin-polarised, 5 steps): 41 s on 16 vCPUs (AMD EPYC).", "r²SCAN single point with band energies, 2 runs (36 atoms, 96 k-points, spin-polarised): 48 s (bands at 19 k-points) and 91 s (bands at 79 k-points) on 16 vCPUs (AMD EPYC).", "Together these used 8.1 vCPU-hours."]}}